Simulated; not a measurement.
{"formula": "Sc6As3TeS2", "space_group": "C2/m", "property": "relaxed structure and formation energy", "method": {"name": "r²SCAN", "program": "dft", "known_error": "On compounds other than oxides and halides in our tests, it missed measured formation enthalpies by 0.06 eV per atom and volumes by 1.6% on average. Its competing phases and elements may have used any of our builds. Put on one zero, their energies agreed within 0.13 meV per atom in nine of ten, but about one magnetic run in fifty ended in another state."}, "notes": ["A learned potential took the relaxation's first steps, and DFT finished it. No distortion of lower symmetry was looked for, except any that an order of spins or orbitals brings, so the crystal may be unstable against one.", "The values with spin–orbit coupling rest on a further run, with no atom moved. All the others leave it out.", "The hull is built from a list of measured and predicted phases of these elements, in the same method. Most of those were relaxed by a learned potential and then loosely by DFT, which in a few left the potential's cell as it was.", "In our tests the cohesive energies of 22 transition metals missed by 0.4 eV per atom on average, and a compound carries its elements' errors in proportion.", "The states at the Fermi level are averaged over about 0.1 eV.", "A label such as Sc1 counts that element's sites, in the structure's order.", "The formation energy is relative to hcp Sc (ferromagnetic in r²SCAN, unlike the real metal; the moments lower that metal by about 40 meV per Sc atom), black As (not its usual form), trigonal Te and orthorhombic S₈.", "Our list of phases has no other structure of this formula, so none was compared."], "structure": {"cell": {"a": 16.822, "b": 3.858, "c": 7.764, "beta": 103.24}, "sites": [["Sc", "4i", 0.1682, 0, 0.0846], ["Sc", "4i", 0.1769, 0, 0.5895], ["Sc", "4i", 0.4972, 0, 0.2248], ["As", "2a", 0, 0, 0], ["As", "4i", 0.3369, 0, 0.668], ["Te", "2c", 0, 0, 0.5], ["S", "4i", 0.331, 0, 0.1639]], "relaxed_in": "r²SCAN", "before_relaxation": {"source": "a calculated one from the Alexandria database", "space_group": "C2/m", "cell": {"a": 16.863, "b": 3.865, "c": 7.773, "beta": 103.29}, "sites": [["Sc", "4i", 0.1688, 0, 0.0838], ["Sc", "4i", 0.1776, 0, 0.5911], ["Sc", "4i", 0.4957, 0, 0.2249], ["As", "2a", 0, 0, 0], ["As", "4i", 0.338, 0, 0.6681], ["Te", "2c", 0, 0, 0.5], ["S", "4i", 0.331, 0, 0.1643]]}}, "values": {"formation_energy_eV_per_atom": -1.716, "energy_above_hull_meV_per_atom": 52, "cohesive_energy_eV_per_atom": 5.13, "band_gap_eV": 0.0, "states_at_fermi_level_per_eV_per_atom": 0.39, "unenhanced_sommerfeld_coefficient_mJ_per_K2_per_mol_of_atoms": 0.92, "density_g_per_cm3": 4.65, "volume_Å3_per_atom": 20.44, "magnetic_order": "none", "formation_energy_with_spin_orbit_eV_per_atom": -1.714, "band_gap_with_spin_orbit_eV": 0.0, "states_at_fermi_level_with_spin_orbit_per_eV_per_atom": 0.39, "dimensions_of_bonding": 3, "is_polar": false, "nearest_neighbours_Å": {"Sc–As": 2.61, "Sc–S": 2.67, "Sc–Te": 2.87}, "neighbours": {"Sc1": "3 S (1 at 2.67 and 2 at 2.73 Å) and 3 As (2 at 2.74 and 1 at 2.75 Å) [ScS₃As₃ octahedron]", "Sc2": "3 As (1 at 2.62 and 2 at 2.75 Å), 2 S at 2.74 Å, 1 Te at 2.90 Å and 4 Sc (2 at 3.64 and 2 at 3.73 Å) [ScAs₃S₂Te octahedron, angles 85 to 95°]", "Sc3": "3 As (2 at 2.61 and 1 at 2.72 Å), 1 S at 2.73 Å, 2 Te at 2.87 Å and 1 Sc at 3.51 Å [ScAs₃STe₂ octahedron, angles 84 to 95°]", "As1": "6 Sc (4 at 2.61 and 2 at 2.75 Å)", "As2": "6 Sc at 2.62 to 2.75 Å", "Te": "6 Sc (4 at 2.87 and 2 at 2.90 Å)", "S": "6 Sc (1 at 2.67, 3 at 2.73 and 2 at 2.74 Å)"}, "lowest_mixture_of_other_formulas": [{"formula": "Sc3As2S", "space_group": "Immm", "share_of_atoms": 0.5, "formation_energy_eV_per_atom": -1.797, "structure_is_from": "OQMD"}, {"formula": "Sc2AsTe", "space_group": "P6_3/mmc", "share_of_atoms": 0.333, "formation_energy_eV_per_atom": -1.547, "structure_is_by_analogy": true}, {"formula": "ScS", "space_group": "P6_3/mmc", "share_of_atoms": 0.167, "formation_energy_eV_per_atom": -2.123, "structure_is_by_analogy": true}], "energy_above_that_mixture_meV_per_atom": 52}, "notes_on_the_results": {"notes": ["Through its 3 As and 3 S, Sc1 shares edges with 12 Sc, and corners with 6 Sc (Sc–S/As–Sc 174 to 180°). Through its 3 As, 1 Te and 2 S, Sc2 shares edges with 12 Sc, and corners with 6 Sc (Sc–As/S/Te–Sc 174 to 180°). Through its 3 As, 2 Te and 1 S, Sc3 shares edges with 12 Sc, and corners with 6 Sc (Sc–As/S/Te–Sc 176 to 180°).", "No lower state came from starting with parallel spins."]}, "run_times": {"relaxation_and_ground_state": ["The learned potential PET-MAD, first guess at the structure, which DFT may not use (12 atoms): 14 s on 4 vCPUs (AMD EPYC).", "r²SCAN single point, 2 runs (12 atoms): 15 s (36 k-points, spin-polarised) and 18 s (162 k-points, light settings) on 4 vCPUs (AMD EPYC).", "r²SCAN single point, 3 runs (12 atoms): from 11 s (162 k-points, spin-polarised, light settings) to 13 s (392 k-points) on 16 vCPUs (AMD EPYC), summing to 35 s.", "r²SCAN relaxation (12 atoms, 160 k-points, 5 steps): 13 s on 16 vCPUs (AMD EPYC).", "r²SCAN single point with band energies (12 atoms, 200 k-points, bands at 282 k-points): 17 s on 16 vCPUs (AMD EPYC).", "r²SCAN single point with density of states (12 atoms, 96 k-points, 768-point k-mesh for the density of states): 13 s on 16 vCPUs (AMD EPYC).", "r²SCAN+SOC single point with density of states (12 atoms, 96 k-points, 768-point k-mesh for the density of states): 48 s on 16 vCPUs (AMD EPYC).", "Together these used 37 vCPU-minutes."]}}